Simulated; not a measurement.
{"formula": "Cs2KBiCl6", "space_group": "P2_1/c", "property": "relaxed structure and formation energy", "method": {"name": "r²SCAN+rVV10", "program": "dft"}, "notes": ["A learned potential took the relaxation's first steps, and DFT finished it. No distortion of lower symmetry was looked for, except any that an order of spins or orbitals brings, so the crystal may be unstable against one.", "The values with spin–orbit coupling rest on a further run, with no atom moved. All the others leave it out. In our tests on four compounds of Pb, formation energies lay 0.12 eV per atom below measured enthalpies on average without the coupling, and 0.03 below with it.", "The hull is built from a list of measured and predicted phases of these elements, in the same method. Most of those were relaxed by a learned potential and then loosely by DFT, which in a few left the potential's cell as it was.", "Without spin–orbit coupling, which lowers free atoms of Tl, Pb, Bi and Po, the cohesive energy is too high.", "A label such as Cl1 counts that element's sites, in the structure's order.", "The formation energy is relative to bcc Cs, bcc K, rhombohedral Bi and Cl₂ molecules.", "Without spin–orbit coupling, the gap in r²SCAN+rVV10 of a compound of Pb, Bi or Po can be far wider than the real one, as it is in PbTe and Bi₂Te₃.", "With spin–orbit coupling a gap in r²SCAN+rVV10 is usually too narrow, so it needn't be nearer the real one than the gap without."], "structure": {"cell": {"a": 7.664, "b": 8.045, "c": 13.616, "beta": 124.47}, "sites": [["Cs", "4e", 0.2694, 0.0604, 0.751], ["K", "2a", 0, 0, 0], ["Bi", "2d", 0.5, 0, 0.5], ["Cl", "4e", 0.1973, 0.0094, 0.2631], ["Cl", "4e", 0.2429, 0.6849, 0.0341], ["Cl", "4e", 0.3509, 0.2156, 0.0339]], "relaxed_in": "r²SCAN+rVV10", "before_relaxation": {"source": "a calculated one from the Alexandria database", "space_group": "P2_1/c", "cell": {"a": 7.972, "b": 8.226, "c": 13.905, "beta": 124.88}, "sites": [["Cs", "4e", 0.2649, 0.0557, 0.7502], ["K", "2a", 0, 0, 0], ["Bi", "2d", 0.5, 0, 0.5], ["Cl", "4e", 0.1894, 0.0202, 0.2669], ["Cl", "4e", 0.2619, 0.6893, 0.0392], ["Cl", "4e", 0.3559, 0.2251, 0.0418]]}}, "values": {"formation_energy_eV_per_atom": -1.954, "energy_above_hull_meV_per_atom": 10, "cohesive_energy_eV_per_atom": 3.24, "band_gap_eV": 4.46, "gap_is_direct": false, "least_direct_gap_eV": 4.49, "density_g_per_cm3": 3.49, "volume_Å3_per_atom": 34.61, "magnetic_order": "none", "formation_energy_with_spin_orbit_eV_per_atom": -1.909, "band_gap_with_spin_orbit_eV": 3.39, "least_direct_gap_with_spin_orbit_eV": 3.41, "dimensions_of_bonding": 3, "is_polar": false, "nearest_neighbours_Å": {"Bi–Cl": 2.71, "K–Cl": 3.0, "Cs–Cl": 3.46}, "neighbours": {"Cs": "9 Cl at 3.46 to 4.24 Å [1 more Cl at 4.63 Å]", "K": "6 Cl (2 at 3.00, 2 at 3.01 and 2 at 3.02 Å) [KCl₆ octahedron]", "Bi": "6 Cl at 2.71 Å [BiCl₆ octahedron]", "Cl1": "1 Bi at 2.71 Å, 1 K at 3.00 Å and 3 Cs (2 at 3.52 and 1 at 4.24 Å)", "Cl2": "1 Bi at 2.71 Å, 1 K at 3.02 Å and 3 Cs (1 at 3.46, 1 at 3.77 and 1 at 3.79 Å)", "Cl3": "1 Bi at 2.71 Å, 1 K at 3.01 Å and 3 Cs (1 at 3.51, 1 at 3.75 and 1 at 3.80 Å)"}, "lowest_mixture_of_other_formulas": [{"formula": "CsK2BiCl6", "space_group": "C2/c", "share_of_atoms": 0.5, "formation_energy_eV_per_atom": -1.945, "structure_is_from": "the Materials Project"}, {"formula": "Cs3BiCl6", "space_group": "P4_2/m", "share_of_atoms": 0.5, "formation_energy_eV_per_atom": -1.982, "structure_is_from": "our own calculations"}], "energy_above_that_mixture_meV_per_atom": 10}, "measured": ["Measured on Cs2KBiCl6 (Fm-3m): optical gap 3.35 eV (powder, diffuse reflectance)."], "notes_on_the_results": {"notes": ["Another structure of this formula, one from the Materials Project in space group Fm-3m, lies 17 meV per atom above the crystal.", "No moments survive from a start with parallel spins.", "The band gap is indirect, from the zone-boundary point k = (0, 0.5, 0.5) to the zone-boundary point k = (0.5, 0, −1). The least direct gap lies at the zone-boundary point k = (0.5, 0, −1). Here k is in the reciprocal axes of the conventional cell."], "on_the_method": {"known_error": "On compounds with a large volume per atom in our tests, it missed measured formation enthalpies by 0.06 eV per atom and volumes by 1.7% on average. Its competing phases and elements may have used any of our builds. Put on one zero, their energies agreed within 0.13 meV per atom in nine of ten, but about one magnetic run in fifty ended in another state."}}, "run_times": {"relaxation_and_ground_state": ["The learned potential PET-MAD, first guess at the structure, which DFT may not use (20 atoms): 18 s on 4 vCPUs (AMD EPYC).", "r²SCAN+rVV10 single point, 2 runs (20 atoms): 8 s (60 k-points) and 9 s (18 k-points, spin-polarised) on 16 vCPUs (AMD EPYC).", "r²SCAN+rVV10 single point (20 atoms, 12 k-points): 30 s on 4 vCPUs (Intel Xeon).", "r²SCAN+rVV10 relaxation (20 atoms, 18 k-points, 6 steps): 14 s on 16 vCPUs (Intel Xeon).", "r²SCAN+rVV10 single point with band energies, 2 runs (20 atoms, 18 k-points): 19 s (bands at 47 k-points) and 44 s (bands at 39 k-points) on 16 vCPUs (Intel Xeon).", "r²SCAN+rVV10+SOC single point with band energies, 2 runs (20 atoms, 12 k-points): 11 s (bands at 11 k-points) and 14 s (with a search for the band edges over many further k-points) on 16 vCPUs (AMD EPYC).", "Together these used 35 vCPU-minutes."]}}